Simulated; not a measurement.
{"formula": "CuCoAlO4", "space_group": "P4_122", "property": "lattice thermal conductivity", "of": {"temperature_K": 300}, "method": {"name": "the phonons' Boltzmann equation with three-phonon, four-phonon and isotope scattering but none by spins, and wave-like tunnelling between branches, on forces from r²SCAN+U", "program": "The DFT code, phono3py 4.13 and FourPhonon 1.3, with our own scripts for the force constants", "known_error": "In our test of r²SCAN near 300 K on 44 crystals that are bonded in three dimensions, it lay typically 13% above single crystals' measured values and 50% above polycrystals', and one in ten was off by a factor of 2. None of those was a metal or a magnet, or held hydrogen."}, "notes": ["The conductivity is a mean over directions, for the perfect lattice as it is at 0 K, whether or not that survives to this temperature.", "The strongest bonds set the cubic forces' share, which says little of a loosely held atom.", "The carriers' medians are weighted by the heat that each mode carries, and that of the free path needn't be the product of the other two. These medians follow whichever modes still carry the heat, so more scattering can raise them.", "Branches are counted from the lowest at each wavevector.", "The phonons' mesh has 245 wavevectors, and a listed mode's share of the heat is that of all its equivalent wavevectors together. The modes nearest Γ also stand for the longer waves that the mesh misses, so their shares, and those of the lowest frequencies, depend on the mesh.", "Tunnelling between branches is in the conductivity, and is left out of the shares of the heat and of the medians.", "The crystal is taken as perfectly ordered, and any mixing of its elements on one kind of site, as in a solid solution, would usually lower the conductivity, and greatly if their masses differ widely.", "An element's sites are numbered in the order in which the structure lists them.", "The heat capacity and the diffusivity too are the vibrations' alone.", "Wavevectors q are in the reciprocal axes of the conventional cell.", "The remaining notes are on the crystal's structure and ground state.", "r²SCAN binds monovalent Cu in oxides too weakly against divalent Cu and the metal, by about 0.1 eV for each Cu atom in our test against measurement. So it makes Cu₂O unstable against CuO and Cu, though the real one is stable.", "r²SCAN+U can choose the wrong magnetic order, or give one to a crystal that really has none."], "caution": "Some of these results are doubtful; see the notes after them.", "values": {"conductivity_W_per_m_K": 29, "conductivity_by_axis_W_per_m_K": {"a": 29, "b": 29, "c": 30}, "isotopically_pure_conductivity_W_per_m_K": 29, "conductivity_in_100_nm_grains_W_per_m_K": 12, "frequency_below_which_heat_is_carried_in_100_nm_grains_cm-1": {"50%": 108, "90%": 232}, "percent_of_heat_by_the_lowest_three_branches_in_100_nm_grains": 64, "lattice_thermal_diffusivity_mm2_per_s": 9.4, "isochoric_heat_capacity_MJ_per_m3_K": 3.08, "heat_carriers": {"median_free_path_nm": 160, "median_speed_km_per_s": 4.2, "median_lifetime_ps": 35, "percent_of_heat_capacity_that_carries_half_the_heat": 0.62}, "frequency_below_which_heat_is_carried_cm-1": {"50%": 83, "90%": 144}, "percent_of_heat_by_frequency_cm-1": {"0 to 50": 21, "50 to 75": 23, "75 to 100": 20, "100 to 125": 16, "125 to 150": 12, "150 to 175": 2, "175 to 200": 1, "200 to 225": 1, "over 225": 5}, "percent_of_heat_by_branch": {"1": 24, "2": 33, "3": 25, "4": 6, "5": 5, "6": 0, "7 to 84": 7}, "modes_that_carry_the_most_heat": [{"branch": 2, "at": "q = (1/7, 0, 0)", "equivalent_wavevectors": 4, "frequency_cm-1": 38, "speed_km_per_s": 4.6, "lifetime_ps": 190, "percent_of_heat": 6.2}, {"branch": 3, "at": "q = (1/7, 0, 0)", "equivalent_wavevectors": 4, "frequency_cm-1": 65, "speed_km_per_s": 7.7, "lifetime_ps": 62, "percent_of_heat": 5.8}, {"branch": 3, "at": "q = (1/7, 0, 1/5)", "equivalent_wavevectors": 8, "frequency_cm-1": 92, "speed_km_per_s": 7.6, "lifetime_ps": 35, "percent_of_heat": 5.5}, {"branch": 2, "at": "q = (1/7, 0, 1/5)", "equivalent_wavevectors": 8, "frequency_cm-1": 46, "speed_km_per_s": 4.0, "lifetime_ps": 78, "percent_of_heat": 3.4}, {"branch": 2, "at": "q = (1/7, 1/7, 1/5)", "equivalent_wavevectors": 8, "frequency_cm-1": 65, "speed_km_per_s": 4.5, "lifetime_ps": 63, "percent_of_heat": 3.0}, {"branch": 1, "at": "q = (0, 0, 1/5)", "equivalent_wavevectors": 2, "frequency_cm-1": 37, "speed_km_per_s": 4.5, "lifetime_ps": 180, "percent_of_heat": 3.0}, {"branch": 2, "at": "q = (0, 0, 1/5)", "equivalent_wavevectors": 2, "frequency_cm-1": 38, "speed_km_per_s": 4.5, "lifetime_ps": 180, "percent_of_heat": 2.9}, {"branch": 3, "at": "q = (1/7, 1/7, 1/5)", "equivalent_wavevectors": 8, "frequency_cm-1": 108, "speed_km_per_s": 7.0, "lifetime_ps": 24, "percent_of_heat": 2.8}], "heat_capacity_weighted_anharmonic_linewidth_percent_of_frequency": 0.71, "cubic_forces_at_classical_thermal_displacements_percent_of_harmonic": 15, "four_phonon_percent_of_heat_carrying_phonons_scattering": 2, "tunnelling_percent_of_conductivity": 2}, "structure": {"cell": {"a": 5.793, "c": 8.165}, "sites": [["Cu", "4a", 0, 0.2549, 0], ["Co", "4c", 0.2485, 0.2485, 0.375], ["Al", "4b", 0.5, 0.2547, 0], ["O", "8d", 0.0305, 0.2602, 0.7571], ["O", "8d", 0.2606, 0.4799, 0.983]], "relaxed_in": "r²SCAN+U (U = 2.3 eV on Co)", "starting_structure": "a calculated one from the Open Quantum Materials Database"}, "ground_state": {"method": "r²SCAN+U", "program": "dft", "energy_above_hull_meV_per_atom": 18, "magnetic_order": "antiferromagnetic", "kind_of_order_is_decided_in_this_method": false}, "notes_on_the_results": {"notes": ["The force constants were fitted to the forces in 26 randomly displaced supercells, without the long-range forces of Born charges, which couldn't be calculated.", "The forces are those of the antiferromagnetic state that was calculated, at 0 K. Its spins or orbitals then have less symmetry than the crystal, so the fit averages the force constants over their domains, and misses the harmonic forces by 1.7%. Heat that the spins carry is left out, and so is their scattering of phonons. That scattering would lower the lattice's part, above all where the spins are disordered. In our test at 300 K, MnF₂, MnO and MnTe, and NiO and Fe₂O₃ with a U, came out at 0.7 to 1.4 times their measured conductivities, but Cr₂O₃ at 3.4 times.", "The conductivity would be 2% higher without four-phonon scattering, and unchanged in the relaxation-time approximation.", "Our own correction for the longest sound waves, which phono3py's mesh samples poorly, gives 18% of the conductivity.", "The grains' walls are taken to scatter every phonon. The conductivity in grains includes 0.51 W/(m K) of tunnelling, which was calculated again with the walls' scattering added to the modes' widths.", "By the fitted force constants, the lowest optical mode at Γ is 145 cm⁻¹, moving the atoms mostly perpendicular to c, with 49% of its kinetic energy on Co, 32% on Cu and 15% on O; and the lowest mode of the waves that double the cell, at Z, is 90 cm⁻¹, moving the atoms mostly perpendicular to c, with 31% of its kinetic energy on Co, 30% on Cu, 27% on O (14% on O1 and 13% on O2) and 12% on Al. A mode can be low because its atoms are heavy, so these shares needn't show which atom is held most loosely.", "A separate calculation of its harmonic spectrum, by frozen waves, found no imaginary mode at its own wavevectors.", "The remaining notes are on the crystal's structure and ground state.", "One compound that might be among its lowest competing phases, Cu₅Co₁₉O₃₂ (structure by analogy, space group R3m, with 56 atoms in its primitive cell), went uncalculated, so the energy above the hull may be too low.", "The magnetic order is undecided, since the lowest states are too close to rank with confidence.", "The gap depends on the order: in r²SCAN+U and on the same k-points, another state, with a net moment of 1.0 μB per formula unit, has a gap that is 0.24 eV narrower.", "The crystal has moments on Cu, which has no U, and in our tests on such compounds the gap in r²SCAN+U was typically a third of HSE06's."]}, "run_times": {"this_property": ["Drawing of randomly displaced supercells: 5 s on 4 vCPUs (AMD EPYC).", "r²SCAN+U single point, 30 runs (spin-polarised): from 98 s (168 atoms, 2×2×2 k-mesh) to 18 min (280 atoms, 6 k-points) on 16 vCPUs, summing to 2.8 h.", "PBEsol+U single point, 5 runs (56 atoms, 16 k-points, spin-polarised): 45 to 75 s each on 4 vCPUs (AMD EPYC), summing to 4.5 min.", "PBEsol+U single point, 3 runs (56 atoms, spin-polarised): from 16 s (16 k-points) to 83 s (96 k-points) on 16 vCPUs, summing to 2.2 min.", "PBEsol+U search for the lowest filling of the orbitals (56 atoms, 4 k-points, spin-polarised, light settings): 4.7 min on 16 vCPUs (AMD EPYC).", "PBEsol+U relaxation (56 atoms, 36 k-points, spin-polarised, 6 steps): 73 s on 16 vCPUs (Intel Xeon).", "PBEsol+U single point with band energies, 3 runs (56 atoms, 80 k-points, spin-polarised): from 37 s (bands at 7 k-points) to 1.8 min (bands at 30 k-points) on 16 vCPUs, summing to 4.0 min.", "phono3py and FourPhonon, phonon Boltzmann transport with three-phonon scattering and randomly sampled four-phonon processes, after a fit of force constants to given forces (28 atoms, 245 three-phonon q-points): 4.7 min on 16 vCPUs (Intel Xeon).", "Together these used 49 vCPU-hours."]}}